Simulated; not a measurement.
{"material": "amorphous SiO₂/largely crystalline HfO₂ with an oxide layer of 75% Tc and 25% Nb", "family": "dipole layers between amorphous silica and largely crystalline hafnia", "design": {"dopant": "Nb", "codopant": "Tc", "share": 75}, "added_cations_1e14_per_cm2": {"Nb": 1.81, "Tc": 5.44}, "method": "Learned potentials made this structure. NEP89 quenched the two films, and PET-MAD relaxed them, and then, with every mass set to 25 u, melted the middle of the stack at 5000 K, held it at 3200 K for 4.5 ps, cooled it to 1400 K in 9 ps and then to 100 K, and relaxed it. r²SCAN at 500 eV (PAW, Γ point, dipole correction) then relaxed it for up to 12 steps, towards 0.12 eV/Å. Atoms tagged 0 stayed where the potentials put them, and those tagged 2 moved as one body. The undoped stacks' and crystalline oxides' values were calculated beforehand in the DFT code, with the same PAW files. A threshold shift is the vacuum step of a blank, which is the same stack with a layer of HfO₂, less this stack's. In trials with Tc alone, no chain of bonds joined the silica to the hafnia in 8 of 11 cells. The shift of such a cell is that of two separate faces with the oxide between them, and not of a bonded gate stack.", "check_against_measurements": "This method missed its check: for six elements, differences between mean shifts were 0.32 V off, where 0.25 was allowed and predicting no change gives 0.44. That supports a large change's direction, and not its size. The other quantities are unchecked. No measured shift was compared for Nb. No measured shift was compared for Tc.", "limits": "There is no silicon channel, gate metal or fixed charge, and the layer was put at the interface by hand. The potentials have no explicit long-range electrostatics. PET-MAD's energies favour large dipoles more than r²SCAN's do, so it probably exaggerates differences between layers. The slab's free faces can set its gap. The melt's height is fixed by an assumed volume for each oxide, which the added thickness mostly repeats.", "note": "This is one small glass. Its step scatters from glass to glass by 0.6 to 1.2 V, depending on the layer, so only the mean of many is a prediction. A state's shares are as the DFT code divides it among the atoms, and another division would give other shares.", "zero_of_the_shifts": "The blank only adds HfO₂ to HfO₂, which should shift nothing, yet its vacuum step lies 0.26 ± 0.05 V from that of the stack with no layer, for an unknown cause. So the zero of these shifts is unsure by about that much, and those from the blank were mostly more negative than the measured ones.", "r2SCAN": {"vacuum_step_hafnia_less_silica_eV": -1.233, "slab_gap_eV": 1.332, "highest_filled_state_shares": {"Si": 0.0, "O": 0.95, "Hf": 0.05, "Tc": 0.0, "Nb": 0.0}, "lowest_empty_state_shares": {"Si": 0.0, "O": 0.48, "Hf": 0.02, "Tc": 0.49, "Nb": 0.01}, "threshold_shift_V": 0.382, "largest_force_left_eV_per_angstrom": 0.091, "dopants": {"Nb": {"effective_coordination_number": 4.34, "oxygen_bond_angstrom": 1.882, "share_of_its_oxygens_on_Si": 0.11, "share_of_its_oxygens_on_Hf": 0.44}, "Tc": {"effective_coordination_number": 4.1, "oxygen_bond_angstrom": 1.75, "share_of_its_oxygens_on_Si": 0.1, "share_of_its_oxygens_on_Hf": 0.48}}, "Si_O_Si_bridges": 46, "oxygens_on_one_Si": 4, "O_O_bonds": 0}, "structure_from_the_learned_potentials": {"cell_angstrom": [10.5, 10.5, 32.0], "elements": "Si O Si O O O O O O Si O O O O Si Si O Si O Si O O O O Si O Si Si O O Si O O Si Si Si O O O Si O Si O O O Si Si Si Si O O O O O O O O O O O Si Si O O Si O O Si O O O O O O O Hf Hf O O Hf O O O Hf O O Hf O Hf O O Hf O Hf O O Hf Hf O O Hf O O Hf O O O O Hf Hf Hf O O O O O Hf O Hf O O O O O O O O Hf Hf O O O Hf Hf Hf O O O O O O Hf Hf O O O Tc O O O O O Nb O O O O O Nb O Tc O O O O O O Tc O O Tc O O O O Tc Tc O", "tags": "0001010000110101000111100111100111110110010100100001100100011101111000111121211111212121212121111122121121212222111221222221121112212212122212221111111111111111111111111111111111", "positions_angstrom": [[9.522, 5.212, 6.631], [1.116, 10.161, 7.841], [8.882, 2.516, 6.624], [2.013, 9.684, 11.927], [2.77, 6.05, 5.798], [2.846, 1.848, 18.042], [8.828, 3.955, 5.847], [6.67, 3.954, 9.197], [2.35, 8.626, 5.916], [1.227, 9.735, 6.252], [10.492, 7.944, 12.596], [9.687, 5.375, 12.702], [7.623, 1.512, 6.357], [4.631, 8.246, 10.329], [9.323, 7.994, 6.57], [3.374, 4.411, 9.385], [2.025, 3.406, 5.536], [4.542, 7.228, 9.081], [2.175, 1.933, 7.586], [2.991, 0.283, 11.24], [8.438, 2.921, 12.821], [0.806, 1.815, 9.794], [2.584, 1.783, 11.707], [5.944, 7.46, 8.263], [6.15, 8.318, 6.883], [4.551, 0.024, 11.553], [9.344, 6.86, 12.205], [10.132, 7.917, 9.696], [2.844, 0.239, 9.617], [8.635, 5.38, 7.998], [1.447, 2.0, 6.129], [6.907, 9.649, 10.583], [6.44, 2.362, 11.088], [7.12, 8.461, 13.627], [9.784, 3.808, 13.04], [1.473, 2.738, 10.996], [1.71, 0.561, 5.408], [4.268, 3.096, 9.682], [5.796, 8.565, 12.709], [3.375, 7.465, 6.366], [9.518, 6.581, 5.788], [8.048, 2.549, 11.306], [7.717, 8.217, 6.463], [4.226, 5.758, 9.714], [3.365, 7.484, 7.992], [2.111, 4.739, 6.512], [1.47, 8.147, 11.917], [8.258, 4.146, 8.974], [6.875, 0.624, 7.523], [3.033, 4.495, 7.808], [9.944, 7.774, 8.076], [8.654, 1.16, 10.758], [0.459, 3.143, 12.164], [5.924, 9.937, 6.975], [8.842, 2.826, 8.222], [9.224, 6.852, 10.562], [4.935, 7.755, 5.911], [0.576, 4.932, 7.01], [10.242, 9.147, 5.882], [9.577, 9.373, 10.141], [8.277, 10.295, 9.989], [5.801, 2.683, 9.628], [5.98, 1.523, 8.515], [7.989, 7.276, 12.96], [5.495, 9.243, 11.277], [8.733, 3.84, 10.501], [7.927, 9.874, 13.788], [1.67, 0.915, 8.739], [10.326, 1.927, 6.252], [8.086, 10.448, 8.368], [2.075, 4.109, 10.322], [1.155, 7.779, 10.31], [0.027, 0.317, 21.063], [9.145, 8.43, 19.538], [1.378, 4.688, 26.587], [3.132, 7.638, 22.29], [8.383, 6.133, 25.057], [9.71, 5.777, 16.998], [1.462, 6.342, 22.911], [9.937, 7.789, 22.495], [4.301, 0.874, 15.781], [3.11, 4.112, 22.341], [6.626, 2.297, 24.581], [10.087, 1.929, 22.372], [1.371, 2.245, 26.524], [7.292, 9.494, 17.438], [3.126, 3.54, 26.163], [1.21, 8.861, 22.152], [6.628, 3.547, 26.168], [6.788, 3.913, 22.126], [4.881, 9.939, 26.584], [3.235, 2.12, 22.331], [10.124, 7.54, 24.566], [4.957, 4.742, 21.449], [8.359, 1.215, 22.97], [7.583, 3.165, 17.9], [7.727, 9.793, 19.386], [6.524, 1.813, 22.1], [6.631, 10.267, 24.77], [8.383, 9.945, 26.581], [8.493, 4.836, 21.494], [3.131, 5.011, 24.772], [7.228, 1.059, 15.734], [6.513, 7.823, 22.444], [10.127, 10.266, 24.76], [8.613, 2.656, 20.784], [3.125, 2.29, 24.576], [10.407, 3.052, 18.255], [4.881, 0.882, 25.061], [10.13, 8.794, 26.15], [1.378, 0.879, 25.049], [10.119, 2.294, 24.57], [6.762, 6.268, 21.057], [3.392, 4.711, 18.51], [8.442, 6.265, 22.978], [8.379, 2.252, 26.533], [4.881, 6.13, 25.06], [3.293, 6.142, 20.798], [3.132, 8.792, 26.154], [6.641, 7.545, 24.575], [3.134, 7.539, 24.571], [3.132, 10.263, 24.763], [4.875, 4.691, 26.592], [1.421, 1.359, 22.95], [2.829, 0.581, 20.781], [1.38, 7.497, 26.519], [4.851, 1.079, 22.98], [1.432, 4.959, 21.379], [9.866, 6.654, 18.897], [8.39, 7.501, 26.532], [6.63, 5.018, 24.778], [4.768, 8.736, 22.339], [8.378, 0.886, 25.055], [1.38, 6.125, 25.053], [2.66, 6.775, 18.686], [4.873, 2.248, 26.537], [10.285, 3.953, 22.166], [4.886, 7.498, 26.53], [8.38, 4.696, 26.588], [10.129, 5.012, 24.767], [4.891, 6.234, 22.916], [6.636, 8.795, 26.16], [10.126, 3.541, 26.159], [1.381, 9.939, 26.574], [6.874, 0.468, 20.741], [0.962, 7.549, 18.19], [8.831, 2.785, 18.926], [6.355, 8.344, 20.071], [1.154, 5.329, 19.332], [2.482, 7.257, 12.81], [1.614, 4.067, 16.692], [6.856, 8.341, 15.242], [2.052, 3.52, 18.57], [1.202, 6.308, 14.79], [9.494, 10.019, 15.992], [4.751, 7.25, 18.386], [7.508, 6.699, 18.136], [4.833, 2.738, 21.105], [0.347, 5.026, 15.79], [8.817, 1.013, 18.826], [3.014, 7.125, 14.751], [2.546, 8.397, 20.263], [3.327, 8.765, 14.817], [5.541, 0.856, 18.24], [8.269, 8.792, 22.321], [8.846, 4.798, 19.527], [10.065, 3.748, 14.637], [1.534, 9.992, 20.488], [4.4, 6.276, 14.351], [10.134, 6.402, 21.029], [7.836, 10.0, 15.75], [3.514, 9.56, 17.68], [1.14, 10.076, 18.877], [5.639, 5.044, 19.44], [1.786, 3.057, 20.435], [6.194, 6.715, 19.183], [4.075, 0.636, 17.422], [2.945, 6.778, 16.523]]}, "structure_after_r2SCAN": {"cell_angstrom": [10.5, 10.5, 32.0], "elements": "Si O Si O O O O O O Si O O O O Si Si O Si O Si O O O O Si O Si Si O O Si O O Si Si Si O O O Si O Si O O O Si Si Si Si O O O O O O O O O O O Si Si O O Si O O Si O O O O O O O Hf Hf O O Hf O O O Hf O O Hf O Hf O O Hf O Hf O O Hf Hf O O Hf O O Hf O O O O Hf Hf Hf O O O O O Hf O Hf O O O O O O O O Hf Hf O O O Hf Hf Hf O O O O O O Hf Hf O O O Tc O O O O O Nb O O O O O Nb O Tc O O O O O O Tc O O Tc O O O O Tc Tc O", "tags": "0001010000110101000111100111100111110110010100100001100100011101111000111121211111212121212121111122121121212222111221222221121112212212122212221111111111111111111111111111111111", "positions_angstrom": [[9.522, 5.212, 6.631], [1.116, 10.161, 7.841], [8.882, 2.516, 6.624], [1.977, 9.744, 11.928], [2.77, 6.05, 5.798], [3.559, 1.836, 17.66], [8.828, 3.955, 5.847], [6.67, 3.954, 9.197], [2.35, 8.626, 5.916], [1.227, 9.735, 6.252], [10.662, 7.796, 12.579], [9.669, 5.324, 12.829], [7.623, 1.512, 6.357], [4.622, 8.258, 10.324], [9.323, 7.994, 6.57], [3.387, 4.416, 9.375], [2.025, 3.406, 5.536], [4.542, 7.228, 9.081], [2.175, 1.933, 7.586], [2.985, 0.32, 11.242], [8.448, 2.872, 12.828], [0.802, 1.814, 9.782], [2.591, 1.825, 11.697], [5.944, 7.46, 8.263], [6.15, 8.318, 6.883], [4.533, 0.035, 11.57], [9.465, 6.771, 12.161], [10.17, 7.902, 9.673], [2.852, 0.258, 9.62], [8.635, 5.38, 7.998], [1.447, 2.0, 6.129], [6.862, 9.697, 10.531], [6.45, 2.346, 11.082], [7.277, 8.49, 13.461], [9.801, 3.734, 13.045], [1.48, 2.754, 10.954], [1.71, 0.561, 5.408], [4.274, 3.1, 9.68], [5.874, 8.635, 12.686], [3.375, 7.465, 6.366], [9.518, 6.581, 5.788], [8.056, 2.526, 11.298], [7.717, 8.217, 6.463], [4.239, 5.759, 9.716], [3.365, 7.484, 7.992], [2.111, 4.739, 6.512], [1.558, 8.177, 11.811], [8.258, 4.146, 8.974], [6.875, 0.624, 7.523], [3.033, 4.495, 7.808], [9.944, 7.774, 8.076], [8.672, 1.139, 10.752], [0.437, 3.15, 12.085], [5.924, 9.937, 6.975], [8.842, 2.826, 8.222], [9.437, 6.704, 10.524], [4.935, 7.755, 5.911], [0.576, 4.932, 7.01], [10.242, 9.147, 5.882], [9.5, 9.282, 10.19], [8.266, 10.282, 9.982], [5.806, 2.681, 9.626], [5.98, 1.523, 8.515], [8.06, 7.296, 12.723], [5.484, 9.27, 11.256], [8.725, 3.83, 10.507], [8.177, 9.866, 13.505], [1.67, 0.915, 8.739], [10.326, 1.927, 6.252], [8.086, 10.448, 8.368], [2.077, 4.129, 10.3], [1.22, 7.886, 10.216], [0.6, 0.366, 20.617], [9.768, 8.468, 19.312], [1.921, 4.745, 26.136], [3.681, 7.682, 21.857], [8.926, 6.19, 24.606], [10.367, 5.807, 16.64], [2.02, 6.371, 22.456], [10.469, 7.83, 22.015], [5.063, 0.85, 15.421], [3.675, 4.172, 21.886], [7.169, 2.354, 24.13], [10.641, 1.971, 21.928], [1.914, 2.302, 26.073], [8.02, 9.48, 17.141], [3.67, 3.598, 25.712], [1.752, 8.871, 21.694], [7.171, 3.604, 25.716], [7.33, 3.98, 21.707], [5.424, 9.996, 26.132], [3.774, 2.174, 21.877], [10.668, 7.597, 24.115], [5.509, 4.786, 20.981], [8.914, 1.274, 22.532], [8.189, 3.24, 17.407], [8.342, 9.831, 19.1], [7.07, 1.884, 21.708], [7.174, 10.324, 24.319], [8.927, 10.002, 26.13], [9.047, 4.853, 21.068], [3.674, 5.068, 24.32], [8.1, 1.09, 15.516], [7.047, 7.854, 22.012], [10.67, 10.324, 24.308], [9.139, 2.709, 20.363], [3.669, 2.347, 24.124], [10.982, 3.064, 17.85], [5.424, 0.939, 24.61], [10.674, 8.851, 25.698], [1.922, 0.936, 24.597], [10.662, 2.351, 24.118], [7.31, 6.303, 20.609], [4.015, 4.702, 18.141], [8.986, 6.313, 22.519], [8.922, 2.309, 26.082], [5.424, 6.187, 24.609], [3.861, 6.201, 20.338], [3.675, 8.85, 25.702], [7.184, 7.602, 24.124], [3.677, 7.596, 24.12], [3.676, 10.32, 24.312], [5.418, 4.748, 26.14], [1.969, 1.411, 22.51], [3.366, 0.605, 20.389], [1.923, 7.554, 26.068], [5.388, 1.138, 22.533], [1.984, 4.985, 20.938], [10.436, 6.713, 18.511], [8.933, 7.558, 26.08], [7.173, 5.075, 24.326], [5.31, 8.776, 21.898], [8.922, 0.943, 24.604], [1.923, 6.182, 24.602], [3.221, 6.804, 18.261], [5.417, 2.305, 26.086], [10.848, 3.986, 21.724], [5.429, 7.555, 26.078], [8.923, 4.753, 26.137], [10.672, 5.069, 24.316], [5.442, 6.276, 22.46], [7.179, 8.852, 25.708], [10.669, 3.598, 25.708], [1.925, 9.996, 26.123], [7.435, 0.506, 20.384], [1.518, 7.66, 17.916], [9.39, 2.852, 18.487], [6.915, 8.374, 19.652], [1.738, 5.342, 18.872], [2.742, 7.323, 12.514], [2.218, 3.928, 16.288], [7.207, 8.394, 15.084], [2.695, 3.509, 18.147], [1.692, 5.993, 14.298], [10.1, 9.727, 15.446], [5.328, 7.266, 17.881], [8.12, 6.761, 17.745], [5.397, 2.788, 20.654], [0.859, 4.86, 15.464], [9.318, 1.089, 18.44], [3.345, 7.096, 14.374], [3.16, 8.477, 19.818], [3.562, 8.745, 14.547], [6.181, 0.715, 17.925], [8.794, 8.838, 21.89], [9.393, 4.793, 19.091], [10.281, 3.58, 14.587], [2.088, 10.013, 20.02], [4.782, 6.36, 13.956], [10.7, 6.376, 20.598], [8.441, 9.953, 15.427], [4.097, 9.544, 17.242], [1.73, 10.185, 18.408], [6.274, 5.083, 18.97], [2.36, 3.073, 20.014], [6.754, 6.774, 18.738], [4.742, 0.592, 17.042], [3.285, 6.679, 16.151]]}, "run_times": ["melt and quench of 2 cells with the learned potential PET-MAD, 64 runs (178 atoms): 2,289 to 5,426 s each on 4 vCPUs (AMD EPYC, Intel Xeon).", "r²SCAN relaxation, 127 runs (178 atoms): 216 to 880 s each on 16 vCPUs (AMD EPYC, Intel Xeon).", "HSE06 single point, 4 runs (178 atoms): 954 to 1,669 s each on 16 vCPUs (AMD EPYC, Intel Xeon)."]}